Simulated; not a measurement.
{"formula": "Mg2MnPd4Sb", "space_group": "R-3m", "property": "magnetocrystalline anisotropy and orbital moments", "method": {"name": "r²SCAN with spin–orbit coupling, in the projected form, by second variation, summed by tetrahedra", "program": "dft", "known_error": "On 20 ferromagnetic metals in our tests, given their measured structures and orders, it had the measured easy direction for 16 and the anisotropy constant within a factor of two for 10, but another order can reverse its sign. r²SCAN has no unique form for spins that can tilt. On 60 random magnets with small cells, in the DFT code but with smearing, older PAW data and coarser k-meshes, the spin–orbit part in its multicollinear form, which we trust less, differed from the projected form's by a median of 21%, and had the other sign for 6. In the projected form, second variation came within 10% of self-consistent runs for 56 of the 58 of those that had both."}, "notes": ["The anisotropy is for 0 K, and includes the dipolar energy. We haven't tested the orbital moments against measurements.", "An element's sites are numbered as they come in the structure.", "The remaining notes are on the crystal's structure and ground state.", "r²SCAN can give a metal moments that are too large, or that the real one lacks, and can choose the wrong order."], "structure": {"cell": {"a": 4.497, "c": 22.213}, "sites": [["Mg", "6c", 0, 0, 0.2531], ["Mn", "3a", 0, 0, 0], ["Pd", "6c", 0, 0, 0.1226], ["Pd", "6c", 0, 0, 0.3735], ["Sb", "3b", 0, 0, 0.5]], "relaxed_in": "r²SCAN", "starting_structure": "a calculated one from the Alexandria database"}, "values": {"anisotropy_constant_MJ_per_m3": -0.21, "anisotropy_energy_meV_per_magnetic_atom": -0.17, "easy_plane_at_right_angles_to": "c", "direction_is_clear_of_the_k_point_error": true, "orbital_moments_μB": {"spins along c": {"Mn": 0.011, "Pd1": 0.003, "Pd2": 0.011}, "spins along a": {"Mn": 0.013, "Pd1": 0.005, "Pd2": 0.011}}}, "ground_state": {"method": "r²SCAN", "program": "dft", "energy_above_hull_meV_per_atom": 35, "magnetic_order": "antiferromagnetic"}, "notes_on_the_results": {"notes": ["In the calculated order, spins are parallel out to 7.79 Å, and opposed in all of the Mn–Mn pairs at 7.85 Å and in none at 8.99 Å. The real crystal's pattern can be another.", "Spin–orbit coupling is added to the collinear state by second variation. In r²SCAN the spin moments within atomic spheres are Mn ±4.25, Pd1 ±0.05, Pd2 ±0.12 μB.", "The spins lie in the plane at right angles to c. Along c they cost 0.170 meV per magnetic atom more, so K = −0.209 MJ/m³, to within about 0.009 from the k-points and how they are summed.", "In meV per magnetic atom, the energy along a less that along c is made of −0.072 from spin–orbit coupling in second variation with smearing, +0.004 from removing the smearing and −0.101 from the dipolar fields between the atoms (without a sample's shape). Half the change in each element's spin–orbit energy is Mg +0.000, Mn −0.045, Pd −0.016, Sb −0.010. That splits what two elements cause together equally between them, and would add up to the first part if second order were exact.", "Orbital moments are means over a site's atoms, projected on orthogonalised (Löwdin) atomic orbitals, in second variation, and positive where parallel to the atom's spin.", "The dipolar part is summed over the spin density of the run without spin–orbit coupling. It leaves out each atom's field on itself, taking an atom to be all the points that lie nearest to it.", "In its projected form, r²SCAN sees the spin density only along the direction that is being tested, so a tilt of the spins away from that direction has no exchange field.", "The finest k-mesh has 1,352 points. The directions' energies are summed on it by tetrahedra, which have no smearing but converge more slowly with the k-mesh. The density, the spin and orbital moments and the elements' shares have a Gaussian smearing of 0.1 eV. The PAW data and the cutoff, of 528 eV, are the defaults of the DFT code."]}, "run_times": {"this_property": ["r²SCAN single point (16 atoms, 169 k-points, spin-polarised): 30 s on 4 vCPUs (Intel Xeon).", "NumPy and SciPy, dipolar sum over the spin density: 9 s on 4 vCPUs (Intel Xeon).", "r²SCAN single point with force-theorem magnetic anisotropy, continued from the converged state, 2 runs (16 atoms, 169 k-points, spin-polarised): 1.7 min and 5.8 min (1,352-point k-mesh for the non-self-consistent bands) on 4 vCPUs (Intel Xeon).", "Together these used 33 vCPU-minutes."]}}